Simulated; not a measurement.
{"material": "amorphous Fe₅₉P₂₃W₁₁Nb₇", "nominal_atomic_percent": {"Fe": 59.0, "Nb": 7.0, "P": 23.0, "W": 11.0}, "how_its_cells_were_made": "The learned potential PET-OMat-S 1.0 cooled 4 melts of about 100 atoms (starting temperature 1800 to 2000 K) at 20 to 22 K/ps, with its pressure corrected to DFT's, to 45% of their starting temperature, and then to 300 K in a few ps. VASP, in r²SCAN at one k-point, with collinear spin from a ferromagnetic start, then relaxed each glass's atoms and volume at 0 K. So fast a quench leaves more disorder than a real glass has, and the composition may really crystallise or unmix.", "cell": "Number 1 of 4. One cell's values scatter about the glass's.", "atoms_in_the_cell": {"Fe": 59, "Nb": 7, "P": 23, "W": 11}, "structure": {"method": "A learned potential's quench, relaxed in r²SCAN by VASP.", "cubic_cell_side_angstrom": 10.829, "positions_angstrom": {"Fe": [[9.72, 2.5, 2.18], [9.91, 4.93, 9.48], [5.29, 1.54, 8.38], [1.17, 4.31, 3.76], [8.68, 0.25, 2.42], [1.51, 9.94, 0.82], [2.53, 2.71, 5.81], [8.63, 10.38, 8.81], [3.13, 5.97, 8.52], [3.96, 8.55, 7.75], [7.53, 1.52, 9.48], [1.93, 9.14, 3.12], [0.03, 2.67, 5.8], [4.08, 4.28, 4.68], [5.52, 0.95, 10.73], [4.58, 6.62, 6.21], [8.64, 6.87, 1.04], [5.56, 0.36, 4.77], [10.28, 8.78, 8.63], [3.54, 0.15, 1.64], [9.16, 6.45, 5.49], [0.91, 7.2, 5.1], [9.75, 1.12, 4.33], [7.57, 10.29, 0.22], [8.64, 3.41, 0.07], [5.95, 3.31, 9.85], [5.39, 9.49, 0.7], [2.93, 8.7, 5.32], [7.99, 8.8, 7.05], [1.38, 1.42, 9.57], [3.13, 2.14, 8.23], [2.69, 6.18, 0.44], [7.53, 1.91, 4.25], [7.44, 5.95, 3.14], [6.97, 3.21, 7.5], [3.35, 8.4, 1.14], [10.5, 6.35, 3.14], [6.84, 5.17, 0.51], [0.4, 4.66, 1.04], [1.46, 9.52, 7.17], [5.62, 9.21, 6.09], [2.04, 8.01, 9.36], [3.4, 1.74, 3.78], [9.14, 4.5, 7.05], [7.4, 8.95, 2.17], [9.15, 4.11, 4.19], [7.16, 3.52, 2.35], [5.92, 5.58, 8.53], [1.47, 0.18, 5.16], [5.13, 2.35, 6.01], [2.72, 3.85, 10.1], [8.58, 6.78, 8.31], [10.78, 7.2, 10.6], [6.93, 7.33, 5.31], [0.39, 0.27, 2.62], [4.85, 5.86, 1.82], [6.89, 4.49, 5.23], [10.63, 9.41, 4.41], [2.38, 5.31, 5.97]], "Nb": [[3.78, 0.18, 6.7], [1.62, 2.28, 1.45], [4.61, 3.06, 1.44], [2.84, 6.55, 3.44], [10.01, 0.52, 0.03], [5.09, 8.53, 3.4], [1.17, 3.82, 7.9]], "P": [[0.01, 2.95, 10.37], [6.2, 7.62, 7.81], [2.39, 7.32, 6.92], [5.5, 2.66, 3.79], [8.76, 7.89, 3.65], [8.66, 2.48, 6.04], [7.58, 1.69, 0.92], [9.11, 4.8, 1.91], [1.14, 1.27, 7.26], [5.35, 6.07, 4.1], [3.45, 1.72, 10.51], [2.62, 4.52, 2.0], [3.58, 10.41, 4.02], [9.06, 8.73, 10.49], [0.12, 4.98, 5.67], [10.1, 8.37, 6.46], [1.22, 5.59, 9.74], [1.05, 2.07, 3.88], [0.99, 10.09, 9.47], [6.33, 7.42, 1.06], [1.22, 7.47, 1.71], [7.8, 4.57, 9.05], [4.6, 5.1, 10.3]], "W": [[4.31, 4.12, 7.39], [9.69, 2.09, 8.31], [7.16, 0.62, 6.84], [3.53, 10.24, 9.69], [6.08, 0.5, 2.4], [0.28, 6.49, 7.69], [9.82, 10.82, 6.6], [4.75, 7.55, 9.98], [7.68, 9.95, 4.56], [6.07, 9.88, 8.83], [10.13, 8.94, 1.84]]}}, "density": {"method": "The volume that VASP's r²SCAN gave after the learned potential's quench.", "known_error": "Against 31 measured amorphous metals it was 3% high on average, and its root-mean-square error in a change was 9%.", "g_per_cm3": 8.74}}